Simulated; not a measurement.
{"formula": "LaRhCu", "space_group": "Imma", "property": "optical response and colour of a metal", "method": {"name": "r²SCAN", "program": "dft", "known_error": "In our tests on 21 metals, its reflectance near 633 nm missed the measured one by 4 percentage points in the median, but by 19 to 28 in copper, TiN and AuAl₂, and in an earlier test by 38 in VN."}, "notes": ["The spectrum is that of independent particles, without local fields or spin–orbit coupling. The free electrons' damping isn't calculated, but taken as 0.1 eV. The transitions between bands are smeared by 0.1 eV, and their lifetimes, which would smooth peaks and dips, are left out.", "A reflectance is a flat surface's at normal incidence, and the colour is that of its mirror reflection in daylight. They and ε are means over polarisations. The film is free-standing and has that mean ε, and the sunlight is AM1.5G. The sphere is far smaller than the wavelength, and a value for a range is a mean over photon energy. The dip is the lowest clear local minimum from 390 to 750 nm, and its place is only rough.", "r²SCAN puts the filled d bands of Cu too high, so any transitions from them begin too low, in a true metal by some tenths of an eV. r²SCAN misplaces the f levels of La, so the transitions from or to them are unreliable.", "The lowest plasmon is taken as the first energy at which ε₁ rises through zero with an ε₂ under 2, or under 5 if that zero is sharp. The strongest peak of energy loss can lie far higher. Over 8 eV ε₁ often grazes zero, so the plasmon can be many eV wide, and another zero could have counted. Its energy hasn't been tested against measurement."], "structure": {"cell": {"a": 4.889, "b": 5.709, "c": 7.873}, "sites": [["La", "4e", 0, 0.25, 0.6194], ["Rh", "4a", 0, 0, 0], ["Cu", "4c", 0.25, 0.25, 0.25]], "relaxed_in": "r²SCAN", "starting_structure": "a calculated one from the Alexandria database"}, "values": {"unscreened_plasma_energy_of_free_electrons_eV": 3.27, "least_unscreened_plasma_energy_over_polarisations_eV": 3.12, "polarisation_of_plasmon_and_onset": "along a", "lowest_plasmon_eV": 11.98, "interband_onset_eV": null, "reflectance_percent": {"450 nm": 55, "550 nm": 53, "633 nm": 53, "650 nm": 54}, "permittivity_at_633_nm": {"ε1": 3.1, "ε2": 21}, "dip_in_reflectance": {"wavelength_nm": 600, "reflectance_percent": 52}, "interband_ε2": {"0.5 eV": 49, "0.75 eV": 45, "1 eV": 45, "1.25 eV": 39, "1.5 eV": 29, "2 eV": 21, "3 eV": 19, "5 eV": 8.9}, "colour_CIELAB": {"L*": 78, "a*": -1, "b*": -2, "C*": 2}, "sunlight_absorbed_by_an_opaque_piece_percent": 42, "daylight_through_a_10_nm_film_percent": 19, "width_of_hyperbolic_range_eV": 0.0, "absorption_of_a_small_sphere_in_water_um2_per_um3": {"400 to 700 nm": 12, "700 to 1350 nm": 4.4}, "mean_interband_ε2_from_800_to_2500_nm": 41}, "ground_state": {"method": "r²SCAN", "program": "dft", "energy_above_hull_meV_per_atom": 60, "magnetic_order": "none"}, "notes_on_the_results": {"notes": ["The free electrons' plasma energy is 3.27 eV (3.5 along a, 3.2 along b and 3.1 along c). The plasmon is given for light polarised along a, where the crystal conducts best. That polarisation's ε₁ first rises through zero at 0.61 eV, but with an ε₂ of 53 that is too damped to count as a plasmon. The lowest zero that is sharp, or has little loss, is the plasmon at 11.98 eV.", "For light polarised along a, the ε₂ of the transitions between bands is already over 1 at 0.3 eV, the lowest energy that is looked at, so no onset is given. A clear window, in which it stays under 1 just above the plasmon, is looked for only where the plasmon lies under 5 eV.", "At 633 nm, by axis, ε is 9.9 + 24i along a, −2.1 + 20i along b and 1.5 + 18i along c. Depending on the polarisation, it reflects 52% along a, 56% along b and 51% along c, a contrast of 5 points.", "The absorption of a small sphere of it in water has no strong, clear peak between 0.5 and 5 eV, but rises to 60 μm² per μm³ by 5 eV. The sphere's plasmon needs ε₁ near −3.5 and a small ε₂.", "From 1.26 eV to 2.09 eV, ε₁ is negative for one polarisation and positive for another, and that is the widest of several such stretches. But to count as hyperbolic it has to be larger in size than ε₂ in both, and no such range is 0.05 eV wide. Within that stretch it comes nearest at 1.55 eV, where ε is 5.1 + 25i along a, −4.6 + 27i along b and −5.6 + 28i along c."]}, "run_times": {"this_property": ["r²SCAN single point with independent-particle optics (6 atoms, 576 k-points, 288-point k-mesh for the optics, 116 bands, k·p interpolation between the k-points): 94 s on 4 vCPUs (AMD EPYC)."]}}